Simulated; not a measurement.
{"series": "Capture at the levels of Ag_Hf in Hf₀.₅Zr₀.₅O₂ in hafnia's polar orthorhombic form, with Hf and Zr in alternate (001) planes", "what_changes": "the charge", "about": "These values are gathered from the members' own records, and the series may have further members that aren't given here. A pair of members is compared in the methods that have both. The methods disagree on it if two put it in opposite orders, each by more than any stated margin, and it's otherwise too close to tell if one is within that margin. Signs are counted likewise. A percentage is null where the mean size is within the margin. Agreement between methods doesn't show that they're right.", "quantities": [{"quantity": "the level above the valence band, in eV", "methods_and_checks": ["DFT, in supercells of 120 to 224 sites, with the screened hybrid HSE06, r²SCAN with 1/ε∞ of exact exchange (DD-r²SCAN), the middle-range hybrid HISS and plain r²SCAN. Each has its own band edges and its own curves, along the line between the two charges' minima. A small v is a vacancy. HSE06's levels passed their lab check, missing 55 measured ones, mostly in Si, Ge and GaN, by 0.13 eV on average (10% of the gap), while HISS's and r²SCAN's failed it. HSE06's differences within a host missed by 0.14 eV, nearly their own mean size, its only three in oxides were about 0.4 eV too shallow, and no gate oxide or silicon nitride was checked."], "members": [{"member": "(+1/0)", "note": "Its own record has further notes. It's outside the gap in r²SCAN. The search for starts, in HSE06 or r²SCAN, met a state well under its own lowest Ag_Hf(+1), at this charge or another, in which the host had rearranged further or another defect had formed. That state wasn't taken as a start.", "HSE06": 0.6, "DD-r²SCAN": 0.98, "HISS": 1.08}, {"member": "(0/-1)", "HSE06": 1.16, "DD-r²SCAN": 1.51, "HISS": 1.59}, {"member": "(-1/-2)", "HSE06": 1.77, "DD-r²SCAN": 2.02, "HISS": 2.1, "r²SCAN": 1.31}, {"member": "(-2/-3)", "HSE06": 2.77, "DD-r²SCAN": 3.16, "HISS": 3.34, "r²SCAN": 2.22}], "agreement": {"margin": 0.03, "all methods": {"on_each_member's_sign": {"agree": 4, "disagree": 0}, "on_each_pair's_order": {"agree": 6, "disagree": 0}}, "DD-r²SCAN against HSE06": {"on_each_member's_sign": {"agree": 4, "disagree": 0}, "on_each_pair's_order": {"agree": 6, "disagree": 0}, "mean_difference": 0.343, "mean_absolute_difference_as_percent_of_the_mean_size": 21.7, "mean_absolute_difference_in_changes_between_members_as_percent_of_their_mean_size": 6.3}, "HISS against HSE06": {"on_each_member's_sign": {"agree": 4, "disagree": 0}, "on_each_pair's_order": {"agree": 6, "disagree": 0}, "mean_difference": 0.453, "mean_absolute_difference_as_percent_of_the_mean_size": 28.7, "mean_absolute_difference_in_changes_between_members_as_percent_of_their_mean_size": 10.8}, "r²SCAN against HSE06": {"on_each_member's_sign": {"disagree": 0}, "on_each_pair's_order": {"disagree": 0}, "mean_difference": -0.505, "mean_absolute_difference_as_percent_of_the_mean_size": 22.2, "mean_absolute_difference_in_changes_between_members_as_percent_of_their_mean_size": 9.0}}}, {"quantity": "the mean of the two charges' relaxation energies, in eV", "methods_and_checks": ["DFT, in supercells of 120 to 224 sites, with the screened hybrid HSE06, r²SCAN with 1/ε∞ of exact exchange (DD-r²SCAN), the middle-range hybrid HISS and plain r²SCAN. Each has its own band edges and its own curves, along the line between the two charges' minima. A small v is a vacancy. These missed their lab check: 20 in HSE06, mostly in GaN, were too large by 0.17 eV on average (53% of their mean), as an offset and not a factor, though changes within a host were good to 28%."], "members": [{"member": "(+1/0)", "note": "Its own record has further notes. HSE06's rests on an extended curve.", "HSE06": 1.11, "DD-r²SCAN": 1.16, "HISS": 1.3}, {"member": "(0/-1)", "HSE06": 1.15, "DD-r²SCAN": 1.16, "HISS": 1.29}, {"member": "(-1/-2)", "HSE06": 1.07, "DD-r²SCAN": 1.09, "HISS": 1.24, "r²SCAN": 0.89}, {"member": "(-2/-3)", "HSE06": 1.07, "DD-r²SCAN": 1.1, "HISS": 1.21, "r²SCAN": 0.92}], "agreement": {"margin": 0.03, "all methods": {"on_each_member's_sign": {"agree": 4, "disagree": 0}, "on_each_pair's_order": {"agree": 4, "disagree": 0}}, "DD-r²SCAN against HSE06": {"on_each_member's_sign": {"agree": 4, "disagree": 0}, "on_each_pair's_order": {"agree": 4, "disagree": 0}, "mean_difference": 0.0275, "mean_absolute_difference_as_percent_of_the_mean_size": 2.5, "mean_absolute_difference_in_changes_between_members_as_percent_of_their_mean_size": 46.4}, "HISS against HSE06": {"on_each_member's_sign": {"agree": 4, "disagree": 0}, "on_each_pair's_order": {"agree": 4, "disagree": 0}, "mean_difference": 0.16, "mean_absolute_difference_as_percent_of_the_mean_size": 14.5, "mean_absolute_difference_in_changes_between_members_as_percent_of_their_mean_size": 64.3}, "r²SCAN against HSE06": {"on_each_member's_sign": {"disagree": 0}, "on_each_pair's_order": {"agree": 0, "disagree": 0}, "mean_difference": -0.165, "mean_absolute_difference_as_percent_of_the_mean_size": 15.4, "mean_absolute_difference_in_changes_between_members_as_percent_of_their_mean_size": null}}}, {"quantity": "the classical barrier to capturing an electron, in eV, where the level is in the gap and the curves give one under 2.5", "methods_and_checks": ["DFT, in supercells of 120 to 224 sites, with the screened hybrid HSE06, r²SCAN with 1/ε∞ of exact exchange (DD-r²SCAN), the middle-range hybrid HISS and plain r²SCAN. Each has its own band edges and its own curves, along the line between the two charges' minima. A small v is a vacancy. These missed their lab check: half of 16 in HSE06 were 0.12 to 2.3 eV where the measured activation energy is under 0.09, so a high one doesn't show that the real capture is slow."], "members": [{"member": "(+1/0)", "note": "Its own record has further notes. HSE06's is over 2.5."}, {"member": "(0/-1)", "note": "HSE06's, DD-r²SCAN's and HISS's rest on an extended curve."}, {"member": "(-1/-2)", "note": "r²SCAN's rests on an extended curve."}, {"member": "(-2/-3)"}]}, {"quantity": "the classical barrier to capturing a hole, in eV, where the level is in the gap and the curves give one under 2.5", "methods_and_checks": ["DFT, in supercells of 120 to 224 sites, with the screened hybrid HSE06, r²SCAN with 1/ε∞ of exact exchange (DD-r²SCAN), the middle-range hybrid HISS and plain r²SCAN. Each has its own band edges and its own curves, along the line between the two charges' minima. A small v is a vacancy. These missed their lab check: half of 16 in HSE06 were 0.12 to 2.3 eV where the measured activation energy is under 0.09, so a high one doesn't show that the real capture is slow."], "members": [{"member": "(+1/0)", "note": "Its own record has further notes. HSE06's and DD-r²SCAN's rest on an extended curve.", "HSE06": 0.05, "DD-r²SCAN": 0.0, "HISS": 0.01}, {"member": "(0/-1)", "note": "DD-r²SCAN's and HISS's rest on an extended curve.", "HSE06": 0.02, "HISS": 0.07}, {"member": "(-1/-2)"}, {"member": "(-2/-3)", "note": "DD-r²SCAN's, HISS's and r²SCAN's rest on an extended curve."}]}]}